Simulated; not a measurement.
{"formula": "CdSeO3", "space_group": "Pnma", "property": "dielectric response", "method": {"name": "r²SCAN perturbation theory, at 0 K", "program": "dft", "known_error": "In our tests against measurements, in r²SCAN, electronic permittivities of main-group and closed-shell compounds were typically 4% too high (65 crystals), and static ones under 20 were 4% off (85, mostly measured at room temperature)."}, "notes": ["The indices and the reflectance, at normal incidence, hold well below the gap and above the vibrations, and the polarisability is by Clausius and Mossotti's relation. A single permittivity is a mean over directions, and the single index and the reflectance follow from the mean electronic permittivity. The principal indices are listed lowest first, and the birefringence is their spread.", "Tensors have x along a and y in the plane of a and b, and a Born tensor is that of the atom at its site's listed position, with a row for each direction of the field. An element's sites are numbered in the structure's order.", "The listed frequencies are harmonic, at Γ and transverse, with each degenerate set given once. Stability away from Γ wasn't calculated.", "The remaining notes are on the crystal's structure and ground state.", "The gap in r²SCAN is typically 20 to 30% too narrow, by our tests."], "values": {"static_permittivity": 10.7, "electronic_permittivity": 3.88, "ionic_permittivity": 6.8, "refractive_index": 1.97, "principal_refractive_indices": [1.891, 2.008, 2.01], "birefringence": 0.119, "reflectance_below_the_gap": 0.107, "electronic_polarisability_Å3_per_formula_unit": 7.97, "static_permittivity_tensor": [[8.29, 0, 0], [0, 13.0, 0], [0, 0, 10.7]], "electronic_permittivity_tensor": [[3.58, 0, 0], [0, 4.04, 0], [0, 0, 4.03]], "born_charges_e": [{"site": "Cd", "mean": 2.64, "tensor": [[2.59, 0.14, -0.05], [-0.14, 2.58, 0.28], [0.14, -0.31, 2.74]]}, {"site": "Se", "mean": 2.77, "tensor": [[1.72, 0, -0.55], [0, 3.38, 0], [-0.48, 0, 3.21]]}, {"site": "O1", "mean": -1.79, "tensor": [[-1.02, 0, 0.28], [0, -1.51, 0], [-0.41, 0, -2.83]]}, {"site": "O2", "mean": -1.81, "tensor": [[-1.64, 0.24, -0.01], [0.87, -2.22, -0.47], [0.3, -0.59, -1.56]]}], "infrared_active_frequencies_cm-1": [59, 78, 91, 114, 127, 135, 140, 143, 149, 181, 182, 190, 249, 262, 294, 341, 347, 437, 457, 469, 663, 687, 703, 773, 790], "permittivity_that_each_adds": [0.32, 0.18, 0.0, 0.37, 0.09, 1.52, 0.93, 0.06, 1.15, 0.09, 0.02, 0.0, 0.0, 0.33, 0.26, 0.09, 0.05, 0.12, 0.25, 0.11, 0.41, 0.36, 0.02, 0.06, 0.0], "other_optical_frequencies_cm-1": [71, 90, 111, 115, 121, 129, 132, 134, 147, 176, 177, 200, 231, 238, 250, 267, 297, 363, 372, 375, 403, 405, 418, 438, 481, 652, 673, 679, 688, 747, 770, 772], "highest_polar_longitudinal_frequency_cm-1": 797}, "structure": {"cell": {"a": 6.325, "b": 8.119, "c": 5.306}, "sites": [["Cd", "4a", 0, 0, 0], ["Se", "4c", 0.0293, 0.25, 0.4831], ["O", "4c", 0.0893, 0.25, 0.7971], ["O", "8d", 0.175, 0.0872, 0.3693]], "relaxed_in": "r²SCAN", "starting_structure": "a measured one from the Crystallography Open Database"}, "ground_state": {"method": "r²SCAN", "program": "dft", "energy_above_hull_meV_per_atom": 0, "magnetic_order": "none"}, "notes_on_the_results": {"notes": ["Of the 6.80 that the ions add to the mean permittivity, 1.52 comes from the vibration at 135 cm⁻¹ (kinetic energy 54% Cd and 42% O), 1.15 from that at 149 cm⁻¹ (55% Cd, 28% Se and 17% O) and 0.93 from that at 140 cm⁻¹ (49% Cd, 27% Se and 24% O). The lowest vibration that adds 0.1 or more is at 59 cm⁻¹ (84% Cd and 13% O), and adds 0.32. The polar vibrations' mean frequency, weighted by what each adds and taken over inverse squares, is 138 cm⁻¹.", "The lowest optical vibration's kinetic energy is 84% Cd and 13% O, and the highest one's 89% O and 11% Se.", "The structure's symmetry forbids piezoelectricity."]}, "run_times": {"this_property": ["r²SCAN DFPT Γ-point phonons, permittivity and Born charges with their ground state (20 atoms, 36 k-points, further k-points of its own for the field's response): 48 s on 16 vCPUs (AMD EPYC)."]}}